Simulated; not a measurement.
{"material": "amorphous SiO₂/largely crystalline HfO₂ with an oxide layer of 75% Y and 25% Gd", "family": "dipole layers between amorphous silica and largely crystalline hafnia", "design": {"dopant": "Y", "codopant": "Gd", "share": 25}, "added_cations_1e14_per_cm2": {"Gd": 1.81, "Y": 5.44}, "method": "Learned potentials made this structure. NEP89 quenched the two films, and PET-MAD relaxed them, and then, with every mass set to 25 u, melted the middle of the stack at 5000 K, held it at 3200 K for 4.5 ps, cooled it to 1400 K in 9 ps and then to 100 K, and relaxed it. r²SCAN in VASP at 420 eV (PAW, Γ point, dipole correction) then relaxed it for up to 12 steps, towards 0.12 eV/Å. Atoms tagged 0 stayed where the potentials put them, and those tagged 2 moved as one body. A threshold shift is the vacuum step of a blank, which is the same stack with a layer of HfO₂, less this stack's. The learned potential is poor for open 4f shells, so it melted Y in place of Gd, and only the DFT relaxation tells the two apart. There Gd is trivalent, with its 4f electrons held in the core, so their levels are left out of the gap. Our DFT code has no PAW file of Eu, Gd or Yb with 4f in the core, so VASP calculated these cells. The undoped ones are our DFT code's.", "check_against_measurements": "This method missed its check: for six elements, differences between mean shifts were 0.32 V off, where 0.25 was allowed and predicting no change gives 0.44. That supports a large change's direction, and not its size. The other quantities are unchecked. Measured with Gd alone, in other stacks: about −0.35 V from a cap of unknown dose, though +0.11 V without the gate's silicon overlayer (Caraveo-Frescas et al., Applied Physics Letters, 2012). Measured with Y alone, in other stacks: −0.14 V for 0.1 nm of its oxide, and −0.22 V for 0.7 nm (Zheng et al., IEEE Transactions on Electron Devices, 2022).", "limits": "There is no silicon channel, gate metal or fixed charge, and the layer was put at the interface by hand. The potentials have no explicit long-range electrostatics. PET-MAD's energies favour large dipoles more than r²SCAN's do, so it probably exaggerates differences between layers. The slab's free faces can set its gap. The melt's height is fixed by an assumed volume for each oxide, which the added thickness mostly repeats.", "note": "This is one small glass. Its step scatters from glass to glass by 0.6 to 1.2 V, depending on the layer, so only the mean of many is a prediction. A state's shares are of its weight inside VASP's PAW spheres, and another division would give other shares.", "zero_of_the_shifts": "The blank only adds HfO₂ to HfO₂, which should shift nothing, yet its vacuum step lies 0.26 ± 0.05 V from that of the stack with no layer, for an unknown cause. So the zero of these shifts is unsure by about that much, and those from the blank were mostly more negative than the measured ones.", "threshold_shift_of_all_cells_V": {"mean": -0.417, "standard_error": 0.066, "cells": 128, "mean_from_the_stack_with_no_layer": -0.152}, "r2SCAN": {"vacuum_step_hafnia_less_silica_eV": -2.689, "slab_gap_eV": 3.419, "highest_filled_state_shares": {"Si": 0.0, "O": 0.93, "Hf": 0.03, "Y": 0.04, "Gd": 0.01}, "lowest_empty_state_shares": {"Si": 0.0, "O": 0.16, "Hf": 0.84, "Y": 0.0, "Gd": 0.0}, "threshold_shift_V": 0.287, "largest_force_left_eV_per_angstrom": 0.085, "dopants": {"Gd": {"effective_coordination_number": 5.06, "oxygen_bond_angstrom": 2.291, "share_of_its_oxygens_on_Si": 0.5, "share_of_its_oxygens_on_Hf": 0.58}, "Y": {"effective_coordination_number": 4.9, "oxygen_bond_angstrom": 2.244, "share_of_its_oxygens_on_Si": 0.54, "share_of_its_oxygens_on_Hf": 0.54}}, "Si_O_Si_bridges": 40, "oxygens_on_one_Si": 16, "O_O_bonds": 0}, "structure_from_the_learned_potentials": {"cell_angstrom": [10.5, 10.5, 29.0], "elements": "Si O O O O O Si Si Si O O Si O O O O Si O Si O O Si Si O O O Si O O Si O O Si Si O Si O Si O O Si Si Si O O O O O Si O O O O O O O O O Si O O O Si O Si O Si O O O Si O Hf Hf Hf O O O O O O O O O O O O Hf Hf Hf O O Hf Hf Hf O Hf Hf O Hf Hf O O O O O Hf O O O Hf Hf O Hf O O O Hf O Hf O O O O O O O O Hf O O O O O O Hf Hf Hf O Hf O O O O Y O Gd O O O Y Y O O O Y Y O Y O O O Gd O", "tags": "11100010111010010101100000010100011110001100100101010010101101101001010122221122211221111112112221212121112211112111221221111222221221212221112211111111111111111111", "positions_angstrom": [[9.228, 5.307, 13.859], [9.018, 5.237, 9.895], [5.076, 9.856, 10.347], [1.648, 9.165, 5.659], [3.771, 7.743, 5.281], [7.476, 1.032, 5.922], [3.421, 2.186, 12.031], [8.667, 5.42, 8.335], [8.332, 4.357, 11.067], [3.759, 7.475, 16.275], [6.794, 4.057, 10.548], [5.131, 8.196, 6.068], [2.219, 6.423, 14.337], [7.151, 5.95, 8.215], [3.136, 3.356, 7.224], [3.098, 0.656, 11.59], [9.757, 3.975, 6.313], [8.235, 5.245, 12.493], [4.71, 3.02, 7.196], [4.611, 2.852, 11.207], [1.885, 4.285, 9.486], [0.182, 9.459, 6.275], [2.316, 7.725, 5.977], [6.136, 0.165, 7.944], [9.752, 8.157, 5.938], [8.655, 4.036, 7.501], [6.038, 0.501, 6.384], [3.215, 8.487, 12.026], [9.465, 2.635, 5.507], [1.938, 4.715, 11.069], [4.958, 1.707, 6.258], [1.26, 6.576, 5.558], [10.224, 6.617, 6.122], [3.963, 7.078, 11.428], [4.291, 2.751, 18.403], [5.838, 2.813, 10.169], [10.197, 4.013, 14.018], [5.891, 5.716, 7.226], [1.317, 1.88, 8.526], [0.708, 3.971, 7.03], [6.409, 10.472, 9.574], [5.136, 2.746, 14.451], [0.189, 0.71, 8.684], [9.818, 6.382, 7.694], [1.81, 8.894, 14.678], [0.458, 9.828, 7.851], [9.933, 0.17, 5.559], [6.658, 1.438, 10.244], [9.016, 1.282, 6.275], [2.166, 3.288, 11.97], [6.062, 6.858, 6.052], [10.224, 0.389, 10.19], [9.345, 1.273, 7.896], [4.539, 5.926, 8.118], [3.664, 7.537, 9.925], [2.402, 7.455, 7.587], [9.902, 8.713, 11.579], [9.585, 5.311, 5.384], [4.159, 9.881, 11.734], [6.271, 6.706, 16.124], [4.741, 8.423, 7.639], [8.478, 0.284, 12.326], [2.328, 7.576, 15.478], [5.104, 2.772, 8.74], [9.09, 9.986, 11.019], [5.697, 9.625, 5.562], [1.774, 3.389, 8.095], [0.786, 5.571, 11.774], [5.662, 4.224, 6.626], [3.258, 5.609, 11.494], [3.788, 7.325, 8.394], [7.793, 9.685, 9.987], [4.317, 4.445, 23.279], [7.817, 9.697, 23.297], [6.067, 1.78, 22.182], [7.817, 0.665, 21.905], [0.926, 6.203, 19.03], [5.385, 6.98, 12.1], [6.069, 8.403, 23.667], [4.318, 3.192, 21.694], [7.821, 8.446, 21.712], [8.039, 5.294, 14.974], [4.921, 4.338, 14.268], [6.065, 5.592, 23.712], [6.064, 0.346, 23.718], [9.902, 6.741, 14.187], [4.722, 5.596, 18.234], [2.721, 2.582, 17.098], [8.053, 6.011, 19.108], [4.757, 4.061, 19.672], [6.362, 7.127, 20.034], [4.317, 0.664, 21.897], [7.917, 2.791, 19.537], [0.68, 0.843, 19.218], [4.317, 9.699, 23.294], [0.817, 0.666, 21.898], [0.817, 4.446, 23.285], [8.704, 0.178, 16.836], [4.319, 8.444, 21.711], [0.817, 4.33, 19.837], [7.816, 4.444, 23.283], [9.294, 4.45, 19.676], [2.567, 0.349, 23.715], [9.555, 8.776, 16.531], [9.204, 6.243, 17.51], [7.75, 1.804, 17.8], [2.569, 7.034, 22.192], [9.564, 3.153, 23.658], [9.617, 1.777, 20.119], [2.895, 0.544, 17.49], [5.318, 7.432, 17.72], [10.421, 7.964, 18.273], [9.57, 8.405, 23.668], [7.385, 8.961, 19.684], [1.171, 9.37, 19.076], [0.082, 0.864, 17.341], [7.818, 5.92, 21.899], [9.566, 1.783, 22.186], [2.449, 1.208, 20.159], [9.569, 7.036, 22.193], [2.569, 5.593, 23.712], [7.444, 8.032, 14.239], [8.96, 9.838, 18.862], [4.679, 2.264, 15.948], [3.531, 7.759, 18.864], [2.568, 3.153, 23.65], [0.812, 3.192, 21.701], [9.568, 0.348, 23.719], [2.567, 1.782, 22.181], [7.817, 3.193, 21.697], [1.366, 7.349, 16.825], [9.567, 5.593, 23.713], [0.819, 5.917, 21.898], [1.2, 2.903, 18.543], [0.818, 8.443, 21.711], [8.258, 7.205, 15.88], [0.817, 9.7, 23.293], [6.068, 7.035, 22.191], [6.066, 3.151, 23.652], [2.68, 6.103, 17.98], [5.627, 9.691, 18.885], [6.136, 2.009, 20.081], [4.318, 5.918, 21.894], [2.567, 8.405, 23.665], [6.146, 6.092, 13.902], [2.5, 4.586, 16.595], [0.816, 7.61, 12.724], [3.835, 2.17, 13.583], [7.378, 7.847, 17.976], [9.399, 0.688, 14.988], [8.779, 2.217, 13.391], [1.114, 0.258, 15.563], [1.786, 2.268, 15.347], [2.829, 4.786, 19.775], [9.251, 7.378, 20.0], [6.971, 10.071, 13.901], [5.637, 1.111, 17.544], [6.825, 10.324, 16.17], [1.995, 4.241, 14.328], [6.6, 2.133, 14.029], [6.753, 4.441, 19.245], [5.102, 10.061, 12.994], [3.423, 9.792, 19.515], [9.078, 3.023, 11.458]]}, "structure_after_r2SCAN": {"cell_angstrom": [10.5, 10.5, 29.0], "elements": "Si O O O O O Si Si Si O O Si O O O O Si O Si O O Si Si O O O Si O O Si O O Si Si O Si O Si O O Si Si Si O O O O O Si O O O O O O O O O Si O O O Si O Si O Si O O O Si O Hf Hf Hf O O O O O O O O O O O O Hf Hf Hf O O Hf Hf Hf O Hf Hf O Hf Hf O O O O O Hf O O O Hf Hf O Hf O O O Hf O Hf O O O O O O O O Hf O O O O O O Hf Hf Hf O Hf O O O O Y O Gd O O O Y Y O O O Y Y O Y O O O Gd O", "tags": "11100010111010010101100000010100011110001100100101010010101101101001010122221122211221111112112221212121112211112111221221111222221221212221112211111111111111111111", "positions_angstrom": [[9.224, 5.214, 13.857], [9.02, 5.24, 9.893], [5.1, 9.771, 10.318], [1.648, 9.165, 5.659], [3.771, 7.743, 5.281], [7.476, 1.032, 5.922], [3.416, 2.16, 11.958], [8.667, 5.42, 8.335], [8.357, 4.304, 11.027], [3.714, 7.416, 16.218], [6.82, 4.016, 10.511], [5.131, 8.196, 6.068], [2.21, 6.298, 14.295], [7.151, 5.95, 8.215], [3.136, 3.356, 7.224], [3.132, 0.632, 11.49], [9.757, 3.975, 6.313], [8.215, 5.096, 12.503], [4.71, 3.02, 7.196], [4.612, 2.887, 11.2], [1.882, 4.288, 9.468], [0.182, 9.459, 6.275], [2.316, 7.725, 5.977], [6.136, 0.165, 7.944], [9.752, 8.157, 5.938], [8.655, 4.036, 7.501], [6.038, 0.501, 6.384], [3.23, 8.48, 12.015], [9.465, 2.635, 5.507], [1.845, 4.658, 11.054], [4.958, 1.707, 6.258], [1.26, 6.576, 5.558], [10.224, 6.617, 6.122], [3.919, 7.05, 11.425], [4.272, 2.718, 18.305], [5.838, 2.792, 10.158], [10.174, 3.907, 14.028], [5.891, 5.716, 7.226], [1.317, 1.88, 8.526], [0.708, 3.971, 7.03], [6.411, 10.438, 9.556], [5.08, 2.684, 14.392], [0.189, 0.71, 8.684], [9.818, 6.382, 7.694], [1.764, 8.788, 14.605], [0.458, 9.828, 7.851], [9.933, 0.17, 5.559], [6.61, 1.392, 10.267], [9.016, 1.282, 6.275], [2.14, 3.229, 11.908], [6.062, 6.858, 6.052], [10.236, 0.368, 10.189], [9.345, 1.273, 7.896], [4.539, 5.926, 8.118], [3.619, 7.5, 9.918], [2.402, 7.455, 7.587], [9.886, 8.667, 11.532], [9.585, 5.311, 5.384], [4.182, 9.853, 11.694], [6.197, 6.661, 16.039], [4.741, 8.423, 7.639], [8.468, 0.244, 12.275], [2.296, 7.478, 15.402], [5.104, 2.772, 8.74], [9.091, 9.954, 10.974], [5.697, 9.625, 5.562], [1.774, 3.389, 8.095], [0.611, 5.403, 11.736], [5.662, 4.224, 6.626], [3.059, 5.669, 11.541], [3.788, 7.325, 8.394], [7.809, 9.666, 9.935], [4.246, 4.319, 23.144], [7.746, 9.572, 23.163], [5.996, 1.655, 22.048], [7.746, 0.54, 21.77], [0.861, 6.041, 18.896], [5.344, 6.859, 12.046], [5.998, 8.277, 23.532], [4.247, 3.066, 21.56], [7.75, 8.321, 21.577], [8.015, 5.23, 14.958], [4.846, 4.277, 14.229], [5.994, 5.466, 23.577], [5.993, 0.22, 23.584], [9.892, 6.658, 14.126], [4.676, 5.502, 18.128], [2.7, 2.38, 17.032], [8.012, 5.879, 19.001], [4.697, 4.012, 19.558], [6.318, 6.984, 19.926], [4.246, 0.539, 21.762], [7.838, 2.674, 19.415], [0.564, 0.672, 19.123], [4.246, 9.573, 23.16], [0.746, 0.54, 21.763], [0.746, 4.32, 23.15], [8.654, 0.104, 16.788], [4.249, 8.319, 21.576], [0.756, 4.165, 19.692], [7.745, 4.319, 23.148], [9.245, 4.327, 19.555], [2.496, 0.223, 23.58], [9.501, 8.679, 16.466], [9.158, 6.133, 17.409], [7.726, 1.712, 17.688], [2.498, 6.909, 22.057], [9.493, 3.027, 23.523], [9.539, 1.673, 20.004], [3.243, 0.422, 17.517], [5.266, 7.354, 17.661], [10.419, 7.795, 18.139], [9.499, 8.279, 23.533], [7.388, 8.816, 19.566], [1.119, 9.237, 18.948], [0.152, 0.646, 17.189], [7.747, 5.794, 21.764], [9.496, 1.658, 22.052], [2.323, 1.092, 20.05], [9.498, 6.91, 22.058], [2.498, 5.468, 23.578], [7.428, 7.931, 14.151], [8.909, 9.803, 18.785], [4.64, 2.17, 15.874], [3.461, 7.606, 18.796], [2.498, 3.028, 23.515], [0.742, 3.067, 21.566], [9.497, 0.222, 23.584], [2.496, 1.656, 22.046], [7.746, 3.067, 21.563], [1.328, 7.197, 16.728], [9.496, 5.468, 23.578], [0.748, 5.792, 21.764], [1.134, 2.718, 18.429], [0.747, 8.318, 21.576], [8.18, 7.142, 15.825], [0.746, 9.574, 23.159], [5.997, 6.91, 22.056], [5.995, 3.025, 23.517], [2.643, 5.96, 17.888], [5.624, 9.493, 18.797], [6.107, 1.823, 19.968], [4.248, 5.792, 21.759], [2.496, 8.28, 23.53], [6.124, 5.992, 13.844], [2.498, 4.396, 16.552], [0.799, 7.463, 12.601], [3.777, 2.122, 13.52], [7.354, 7.708, 17.891], [9.239, 0.623, 14.896], [8.681, 2.209, 13.302], [0.882, 0.161, 15.238], [1.771, 2.092, 15.287], [2.755, 4.668, 19.659], [9.194, 7.275, 19.88], [6.992, 9.981, 13.854], [5.528, 0.948, 17.454], [6.819, 10.164, 16.13], [2.01, 4.111, 14.318], [6.544, 2.098, 13.949], [6.702, 4.324, 19.148], [5.108, 10.049, 12.963], [3.401, 9.677, 19.445], [9.105, 2.953, 11.37]]}, "run_times": ["melt and quench of 2 cells with the learned potential PET-MAD, 64 runs (164 atoms): 2,762 to 4,802 s each on 4 vCPUs (AMD EPYC, Intel Xeon).", "r²SCAN relaxation in VASP, 128 runs (164 atoms): 996 to 7,577 s each on 16 vCPUs (AMD EPYC, Intel Xeon).", "HSE06 single point in VASP, 4 runs (164 atoms): 1,537 to 2,194 s each on 16 vCPUs (AMD EPYC, Intel Xeon)."]}